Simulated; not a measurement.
{"formula": "CaCrNpO6", "space_group": "C2/c", "property": "magnetic ground state among collinear orders", "method": {"name": "r²SCAN", "program": "dft", "known_error": "On compounds of Ce, Yb and the actinides in our tests, it told rightly whether a magnet has a net moment or is an antiferromagnet in 29 of 41, and gave moments to 30 of 43 that have no magnetic order."}, "notes": ["The moments are spins alone, and a site's is that within a sphere whose radius is about 0.4 of its atom's shortest bond.", "A label such as O1 counts that element's sites, in the structure's order.", "The values with spin–orbit coupling rest on a further run, with no atom moved and the spins started along c. All the others leave it out. A small change in an actinide's spin doesn't show that the coupling matters little.", "A partly filled 5f shell has several states in r²SCAN, and a calculation can end in one that is up to 0.1 eV per atom above the lowest, with another gap and another ranking of the magnetic orders. An order of the 5f electrons can distort a crystal far more here than it really does: in our tests it strained a cubic one by 3.5%.", "The moments on neptunium are the spins alone, without the orbital moment, which opposes the spin and is usually as large or larger. The real moments on neptunium, and their order, may be quite different, or they may vanish.", "r²SCAN puts the filled 5f levels of neptunium too high and the empty ones too low, so the real gap may be much wider than r²SCAN's, as it was by 1.5 to 2 eV in our tests of three dioxides."], "caution": "Some of these results are doubtful; see the notes after them.", "structure": {"cell": {"a": 5.389, "b": 8.965, "c": 9.903, "beta": 91.3}, "sites": [["Ca", "4a", 0, 0, 0], ["Cr", "4e", 0, 0.3218, 0.25], ["Np", "4e", 0, 0.6663, 0.25], ["O", "8f", 0.1392, 0.4931, 0.3554], ["O", "8f", 0.1573, 0.1908, 0.3602], ["O", "8f", 0.1924, 0.1782, 0.8555]], "relaxed_in": "r²SCAN", "starting_structure": "a calculated one from the Alexandria database"}, "values": {"magnetic_order": "ferromagnetic", "kind_of_order_is_decided_in_this_method": false, "net_moment_μB_per_formula_unit": 3.0, "magnetisation_T": 0.29, "site_moments_μB": {"Cr": 1.56, "Np": 1.09, "O1": -0.06, "O2": -0.07, "O3": -0.04}, "with_spin_orbit": {"sizes_of_spin_moments_μB": {"Cr": 1.56, "Np": 1.0}, "net_spin_moment_μB_per_formula_unit": 2.93}, "without_it_on_the_same_k_points": {"sizes_of_spin_moments_μB": {"Cr": 1.56, "Np": 1.09}, "net_spin_moment_μB_per_formula_unit": 3.0}, "list_of_orders_from_another_structure_or_filling": [{"order": "parallel spins", "energy_meV_per_magnetic_atom": 0}, {"order": "spins opposed in none of the Cr–Np pairs at 3.03 Å, none at 3.09 Å and all at 4.95 Å", "energy_meV_per_magnetic_atom": 0.5}, {"order": "spins opposed in none of the Cr–Np pairs at 3.03 Å, all at 3.09 Å and none at 4.95 Å", "energy_meV_per_magnetic_atom": 2.0}, {"order": "spins opposed in half of the Cr–Np pairs at 3.03 Å, none at 3.09 Å and all at 4.95 Å", "energy_meV_per_magnetic_atom": 20}, {"order": "Cr opposed to Np (spins opposed in all of the Cr–Np pairs at 3.03 Å, all at 3.09 Å and all at 4.95 Å)", "energy_meV_per_magnetic_atom": 38}]}, "ground_state": {"method": "r²SCAN", "program": "dft", "energy_above_hull_meV_per_atom": 81}, "notes_on_the_results": {"notes": ["By their coarse meshes of k-points, the list's energies can be several meV off.", "The runs in the list of orders had another structure, spin state or filling of the orbitals than the ground state, so their energies don't measure the coupling of its spins.", "The crystal's relaxation began in space group P-31c with 18 atoms in the primitive cell, and didn't keep that symmetry.", "The magnetic order is undecided, since the lowest states are too close to rank with confidence. One of them has opposed spins and no net moment, and the values are for another.", "This is the lowest state found from 32 collinear starts. The list's distances and energies, per Cr or Np atom, are from rougher runs with fewer k-points, on one structure close to the final one. With the two compared states relaxed and with the full k-points, the best other state lies 0.5 meV per Cr or Np atom higher. The gap depends on the order: in r²SCAN and on the same k-points, another state, with opposed spins and no net moment, has a gap that is 0.13 eV wider. In the rougher runs, an opposed order at +2.0 meV per Cr or Np atom has a gap in r²SCAN that is 0.29 eV wider than parallel spins'. The list leaves out further states, from +20 up.", "The starting structure's symmetry leaves electrons in a partly filled degenerate level, so strains that split it were tried too, and led to this state.", "Parallel spins gain 75 meV per Cr or Np atom on leaving the crystal's symmetry, under which the electrons share a degenerate level's orbitals equally. That comes from filling some of those orbitals rather than others, together with the distortion, and mostly from the filling if the atoms hardly move."]}}